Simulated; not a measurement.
{"formula": "Y2ZnO4", "space_group": "C2/m", "property": "point defect", "of": {"defect": "Al on Zn's site"}, "method": {"name": "r²SCAN supercell at one k-point, searched from several starting structures in PBEsol, corrected for its size, and set against HSE06's band edges", "program": "VASP 6.6.1, with our DFT code for the band edges and the permittivity, and pydefect 0.10.1 for the correction"}, "notes": ["Charges from +1 to −1 were calculated, in a supercell of 70 atoms whose images lie 9.7 Å apart. There, at one mean-value k-point, away from Γ, VASP relaxed twelve defect structures with PBEsol, and then, with r²SCAN, the best at each charge that the defect held. A relaxation stops, often at its first step in the second functional, once it is predicted to gain under 4 meV more in the first or 8 meV in the second, and that gain is counted. One that runs out of steps may have up to 50 meV left. The size correction (after Kumagai and Oba) uses a static permittivity of 11 to 25 by axis.", "The remaining notes are on the crystal's structure and ground state.", "The gap in r²SCAN is typically 20 to 30% too narrow, by our tests."], "caution": "Some of these results are doubtful; see the notes after them.", "values": {"host_band_gap_eV": 4.63, "stable_charges": [1, -1], "further_charges_may_be_stable": true, "transition_levels": [{"charges": "+1/-1", "above_valence_band_eV": 3.29, "below_conduction_band_eV": 1.34}], "formation_energy_with_fermi_level_at_valence_band_top_eV": {"+1": -2.45, "-1": 4.14}, "formation_energy_with_fermi_level_in_mid_gap_eV": -0.13, "growth_for_these_energies": {"favours_the_defect": "most", "chemical_potentials_from_elements_at_0_K_eV": {"Al": -3.6, "Zn": 0.0}, "in_equilibrium_with": ["the phases into which the crystal would decompose, in its place", "elemental Zn", "solid Y₂O₃ from the Materials Project", "solid ZnO from the Materials Project", "solid YAlO₃ from the Materials Project"]}}, "structure": {"cell": {"a": 13.357, "b": 3.541, "c": 9.724, "beta": 121.08}, "sites": [["Y", "4i", 0.1132, 0, 0.4517], ["Y", "4i", 0.3433, 0, 0.1874], ["Zn", "4i", 0.349, 0, 0.7898], ["O", "4i", 0.0809, 0, 0.6544], ["O", "4i", 0.2548, 0, 0.3677], ["O", "4i", 0.298, 0, 0.9326], ["O", "4i", 0.4546, 0, 0.7211]], "relaxed_in": "r²SCAN", "starting_structure": "a guess, made by putting other elements into another crystal's structure, and relaxing or resizing it with learned potentials"}, "ground_state": {"method": "r²SCAN", "program": "our DFT code", "energy_above_hull_meV_per_atom": 63, "magnetic_order": "none"}, "notes_on_the_results": {"notes": ["Aligned by the mean electrostatic potential, HSE06's valence-band top lies 0.76 eV below r²SCAN's, and its conduction-band bottom 0.33 eV above r²SCAN's, whose gap is 3.53 eV with the supercell's settings. Unless it is said below, a deep level stays put while those edges move, so its depth changes by that edge's shift.", "The level (+1/−1) is where those two charges cross, but the charge 0 may be stable between them, since the search for a trapped electron found only one that has at most a quarter of its orbital on any one atom, and whose depth this method can't give. Such a carrier can still be a small polaron that one atom shares with its neighbours. By r²SCAN or r²SCAN+rVV10, with the self-interaction taken out, most that we examined had over two thirds of their orbital on seven atoms. The charge of −1 may not be stable at all, since the state at a charge of 0 may lie lower.", "At a charge of +1, it has 4 O at 1.75 to 1.85 Å, where Zn had 2 O at 1.84 Å, and lies 0.3 Å off the site. At a charge of −1, it has 4 O at 1.75 to 1.82 Å, where Zn had 2 O at 1.84 Å, and lies 0.3 Å off the site, and 2 Zn atoms have moved 1.3 Å off their sites.", "These energies put the crystal 63 meV per atom above its competing phases of other formulas, so it is taken as level with them, which narrows the chemical potentials' range or fixes them.", "At a charge of −1 at least one starting structure didn't settle, or rearranged the whole cell, and is left out.", "These further numbers aren't settled. A state at a charge of 0 isn't counted, since a carrier might trap itself more deeply. If it is counted, then by r²SCAN's own states, at +1, 0 and −1, the metastable (+1/0) lies 0.92 eV below the conduction-band bottom. At a charge of 0 the search for a trapped electron found one that is bound by 1.32 eV, but only 24% of it lies on its leading atom. The distortion that traps the electron costs 1.78 eV, so that its light would peak at 1.52 eV.", "O₂ is taken as no richer than at 1000 K and 1 bar, and all else is at 0 K. With the Fermi level less than 2.45 eV above the valence-band top, or less than 0.49 eV below the conduction-band bottom, its energy is below zero, so it would form until it had pushed the Fermi level back. No growth is in equilibrium with so unstable a crystal. Its own atoms' chemical potentials are on average 0.06 eV higher than those that are used, and one element's may be many times that, which would shift the formation energies, but not the levels.", "Only the nearest neighbours are listed, so longer bonds may be left out. HSE06 often makes so wide a gap too narrow, by a few tenths of an eV or, in the widest, by over 2 eV, so levels may lie further from one edge or both than is given, and one just inside the true gap may be missed. The edges' error also passes into the formation energies of charged states, and of those with a shallow or localised carrier."], "on_the_method": {"known_error": "Twenty donors' levels were 0.15 eV from measured ones on average, but the seven deeper than 0.1 eV were 0.4 off and the worst 1.4; formation energies were 0.5 eV off for Schottky and Frenkel pairs, nearly all in halides, and a like calculation of neutral oxygen vacancies was 0.8 eV off."}}, "run_times": {"this_property": ["Our DFT code, r²SCAN single point (14 atoms, 54 k-points): 9 s on 4 vCPUs (Intel Xeon).", "Our DFT code, HSE06 single point with band energies (14 atoms, 36 k-points, bands at 2 k-points): 43 s on 16 vCPUs (Intel Xeon).", "Our DFT code, r²SCAN single point with band energies (14 atoms, 108 k-points, bands at 4 k-points): 16 s on 4 vCPUs (Intel Xeon).", "Our DFT code, r²SCAN DFPT Γ-point phonons, permittivity and Born charges with their ground state (14 atoms, 54 k-points, further k-points of its own for the field's response): 34 s on 16 vCPUs (AMD EPYC).", "pydefect, finite-size charge corrections, 14 runs: 2 to 3 s each on 4 vCPUs, summing to 31 s.", "Its runs, timed or not, include those on the perfect crystal, and any on an element, but not those behind its hull of competing phases."]}}